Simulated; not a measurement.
{"film": "amorphous Ta₃N₅", "guest": "Y", "method": "Plane-wave PAW DFT in our DFT code, at Γ, in fixed periodic cells with one added atom of the guest. Many starts were proposed by a learned potential, and r²SCAN found every structure here, with a cutoff of 330 eV, coarse grids and a held total spin. Energies are single points at those structures, with a free spin and the program's search for lower electronic states, in r²SCAN, r²SCAN+rVV10 and PBEsol at 570 eV, and in HSE06 and DD-PBE0 at 510 eV. (The cutoffs are smooth, and the program's warnings quote their upper ends, 10% higher.) Another method may prefer another site, spin or path than r²SCAN's. DD-PBE0 is PBE0 with 1/ε∞ of exact exchange, here 0.11. A full shell with a wide gap was tested for a magnetic state only in r²SCAN. There is no spin–orbit coupling, and no thermal or zero-point term. A cell's highest filled and lowest empty Kohn–Sham levels are given where they lie at the guest, shifted for its images, which can put them outside the gap.", "cells": "The film is modelled by 5 periodic cells, with no surface, which were chosen from 8 for a low energy and a wide gap. They were quenched from the melt, with springs to keep hot anions from pairing: 3 by the learned potential NEP89, under 1 GPa, at a median of about 40 K/ps and 2 by the learned potential PET-MAD-S 1.6 at a median of about 300 K/ps. The learned potential PET-MAD-S 1.6 then annealed each briefly and kept whichever of 230 or more local disturbances lowered it, and r²SCAN+rVV10 relaxed it to zero stress. This record uses 2 of them.", "check_against_measurements": "We found no measured energy of solution or charge level to check these against. Ten ions' bonds in silica, two silicate glasses and As₂Se₃ were a mean of 3.7% from those in X-ray absorption, and mostly too long, which missed our mark of 3%. The measured ions have compensating charges nearby, which these lack, and six are in a glass of another composition.", "known_errors": "Cells scatter by a median 0.14 eV, and in 10 trials another seed's first search moved the stablest energy by a mean of 0.15 eV (each about 6% of a typical one), and at worst by 0.65 eV. In cells four times as large, 9 energies at charge +1 moved by a mean of 0.02 eV (about 1%), 16 at +2 by 0.10 eV (2%), and 10 at higher charges by 0.25 eV (5%), and at worst by 0.53 eV. About a tenth of charged sites have a potential that is centred away from the guest, and can be further off. VASP's r²SCAN, at the same structures, differed from 21 energies of solution by a mean of 0.04 eV (1.5%). A search twice as hard found a site over 0.1 eV lower for 16 of 81 charges, and ended that much higher for 3. Real films have rarer and deeper sites, and other defects, than a few small cells do, and their density may differ.", "film_alone": {"atoms_in_a_cell": {"N": 70, "Ta": 42}, "density_g_per_cm3": 10.28, "r²SCAN_permittivity_at_Γ_as_a_median_of_three_cells": {"static": 42.15, "optical": 8.98}, "gap_at_Γ_eV": {"r²SCAN": 1.71, "r²SCAN+rVV10": 1.7, "PBEsol": 1.41, "HSE06": 2.33, "DD-PBE0": 2.14}}, "definitions": "An energy of solution is that of moving one atom from its own crystal (hcp Y, relaxed in each semilocal method on a dense mesh), or from the vacuum, to the lowest site found in a cell. Any electrons go to or from the middle of that method's gap. A real contact sets another Fermi level, and each eV higher adds the charge × 1 eV, so a negative energy needn't mean that the metal dissolves. A charge is the whole cell's, and needn't be the guest's oxidation state. Its images are corrected by Kumagai and Oba's scheme. Charges from 0 to +3 were tried. A learned potential relaxed over 100 starts in a cell, in its voids and its bonds, and at each charge r²SCAN relaxed the lowest few and some others. The guest replaces no atom, so a slow reaction with the film could end lower. A charge has values only if r²SCAN leaves no loose electron, hole or spin in the film in at least half of the cells, though the film's own bonds may take up or give a pair of electrons. A level under 0 or over the gap lies in a band. Two of the film's atoms count as bonded up to 0.33 Å over their covalent radii's sum, unless both are Si, Ge, B or P and they share two or more N, O or C neighbours. A bond is listed as broken or made only if their distance also changes by over 0.5 Å, and a metal's contacts with metals, Si or Ge aren't listed.", "stablest_charge_at_mid-gap": {"r²SCAN": "+3", "r²SCAN+rVV10": "+3", "PBEsol": "+3", "HSE06": "+3", "DD-PBE0": "+3"}, "its_mean_energy_of_solution_eV": {"from_its_crystal": {"r²SCAN": -6.22, "r²SCAN+rVV10": -6.55, "PBEsol": -6.14}, "from_the_free_atom": {"r²SCAN": -10.33, "r²SCAN+rVV10": -10.88, "PBEsol": -10.75, "HSE06": -10.51, "DD-PBE0": -10.15}}, "references'_moments_μB": {"the_free_atom": 1.0, "an_atom_of_its_crystal": {"r²SCAN": 0.7, "r²SCAN+rVV10": 0.6, "PBEsol": 0.0}}, "methods_agree_on": {"the_sign_from_its_crystal": true, "the_sign_from_the_free_atom": true}, "by_charge": {"+3": {"mean_from_its_crystal_eV": {"r²SCAN": -6.22, "r²SCAN+rVV10": -6.55, "PBEsol": -6.14}, "mean_from_the_free_atom_eV": {"r²SCAN": -10.33, "r²SCAN+rVV10": -10.88, "PBEsol": -10.75, "HSE06": -10.51, "DD-PBE0": -10.15}, "r²SCAN_lowest_sites": {"cell 1": {"from_its_crystal_eV": -6.25, "charge_correction_in_that_eV": 0.64, "film's_bonds_changed": "none", "neighbours_Å": "N 2.29, N 2.30, N 2.35, N 2.41, N 2.60, N 2.91", "guest's_Bader_charge_e": 2.15, "cell's_moment_μB": 0, "atoms_within_3.6_Å_of_the_guest_xyz": "N 1.81 -0.01 -1.40; N -0.33 -1.82 1.36; N -1.62 1.12 -1.28; N 1.19 2.04 0.48; N -2.14 0.33 1.44; N -2.29 -1.50 -1.00; Ta -3.05 0.15 -0.29; N 2.27 0.05 2.47; Ta -1.34 -1.10 2.94; Ta 2.57 1.97 -1.09"}, "cell 2": {"from_its_crystal_eV": -6.19, "charge_correction_in_that_eV": 0.48, "film's_bonds_changed": {"broken": {"Ta–N": 1}, "made": {"Ta–N": 5}}, "neighbours_Å": "N 2.21, N 2.46, N 2.48, N 2.50, N 2.52, N 2.66, N 3.02, N 3.21", "guest's_Bader_charge_e": 2.17, "cell's_moment_μB": 0, "atoms_within_3.6_Å_of_the_guest_xyz": "N 1.11 1.04 1.61; N 0.00 2.32 -0.83; N -2.35 0.21 -0.76; N -1.69 -0.72 1.69; N 2.05 -1.46 0.18; N -0.87 -2.32 -0.96; N 0.74 -1.25 2.65; Ta -2.53 -1.81 0.29; N -1.66 2.04 1.83; Ta 0.25 2.93 1.50; N 2.97 1.35 -0.51; Ta 3.09 0.62 1.34; Ta -0.52 2.22 -2.66; Ta 0.99 -3.21 -1.11"}}}}, "charges_with_no_value": {"0": "In r²SCAN an electron lies in the film, away from the guest, in most or all of the cells.", "+1": "In r²SCAN an electron lies in the film, away from the guest, in most or all of the cells.", "+2": "In r²SCAN an electron lies in the film, away from the guest, in most or all of the cells."}, "run_times": ["the guest's starting places, by geometry alone, 2 runs: 11 s each on 4 vCPUs (Intel Xeon).", "relaxations with a learned potential, and not DFT, 16 runs (113 atoms): 4 to 26 s each on one shared H100.", "relaxations at each charge, in r²SCAN at the searches' cutoff, in our DFT code, 2 runs (113 atoms): 60 to 68 s each on one H100.", "single points in r²SCAN, then r²SCAN+rVV10, then PBEsol, with the search for lower states, in our DFT code, 4 runs (112 to 113 atoms): 168 to 579 s each on 8 vCPUs (AMD EPYC, AMD EPYC 9755, Intel Xeon).", "single points in HSE06, then DD-PBE0, with the search for lower states, in our DFT code, 2 runs (112 atoms): 21 to 22 s each on one H200.", "single points in HSE06, then DD-PBE0, with the search for lower states, in our DFT code, 2 runs (113 atoms): 18 to 22 s each on one H100.", "relaxations of the film with the guest taken out, in r²SCAN at the searches' cutoff, in our DFT code, 2 runs (112 atoms): 132 to 139 s each on 4 vCPUs (AMD EPYC 9755, Intel Xeon).", "single points in r²SCAN, with the search for lower states, in our DFT code (112 atoms): 132 s on 8 vCPUs (AMD EPYC 9755).", "the free atom in r²SCAN, in our DFT code (1 atoms): 145 s on 8 vCPUs (AMD EPYC).", "the free atom in r²SCAN+rVV10, in our DFT code (1 atoms): 207 s on 8 vCPUs (AMD EPYC).", "the free atom in PBEsol, in our DFT code (1 atoms): 84 s on 8 vCPUs (AMD EPYC).", "the free atom in HSE06, in our DFT code (1 atoms): 171 s on 8 vCPUs (AMD EPYC).", "the free atom in DD-PBE0, in our DFT code (1 atoms): 73 s on 8 vCPUs (AMD EPYC).", "the guest's own crystal, relaxed in r²SCAN, in our DFT code (2 atoms): 64 s on 8 vCPUs (AMD EPYC).", "the guest's own crystal, relaxed in r²SCAN+rVV10, in our DFT code (2 atoms): 63 s on 8 vCPUs (AMD EPYC).", "the guest's own crystal, relaxed in PBEsol, in our DFT code (2 atoms): 26 s on 8 vCPUs (AMD EPYC)."]}